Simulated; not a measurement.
{"formula": "LaBrCl2", "space_group": "P2_1/m", "property": "effective masses", "method": {"name": "r²SCAN+rVV10 without spin–orbit coupling or phonons, as the bare bands' conductivity masses, averaged over each edge's carriers at 300 K", "program": "The DFT code and BoltzTraP2 26.3.1"}, "notes": ["A carrier's mass is the harmonic mean over directions.", "The distance to the next band is the least at one k-point, among the states within 0.1 eV of the edge.", "A density-of-states mass gives the effective density of states at 300 K, and can lie under the conductivity mass where a band isn't parabolic.", "Coordinates of k are in the reciprocal axes of the conventional cell.", "The remaining notes are on the crystal's structure and ground state.", "The gap of a halide in r²SCAN+rVV10 is typically 25 to 35% too narrow, by our tests."], "caution": "Some of these results are doubtful; see the notes after them.", "structure": {"cell": {"a": 7.367, "b": 4.414, "c": 7.659, "beta": 117.27}, "sites": [["La", "2e", 0.1694, 0.25, 0.3351], ["Br", "2e", 0.7791, 0.25, 0.9233], ["Cl", "2e", 0.1052, 0.25, 0.6884], ["Cl", "2e", 0.5968, 0.25, 0.4019]], "relaxed_in": "r²SCAN+rVV10", "starting_structure": "a calculated one from the Open Quantum Materials Database"}, "values": {"electron_mass_mₑ": 39, "electron_masses_by_direction_mₑ": {"at 2° from [101]": 31, "along [10−1]": 43, "along b": 47}, "electron_density_of_states_mass_mₑ": 30, "effective_density_of_conduction_states_at_300_K_per_cm3": 4e+21, "conduction_bottom_at": "zone-boundary point k = (0, 0.5, 0)", "distance_to_the_next_conduction_band_eV": 0.0, "hole_mass_mₑ": 2.3, "hole_masses_by_direction_mₑ": {"at 11° from [101]": 1.4, "along b": 2.1, "at 8° from [10−1]": 12}, "hole_density_of_states_mass_mₑ": 2.9, "effective_density_of_valence_states_at_300_K_per_cm3": 1.2e+20, "valence_top_at": "Γ", "distance_to_the_next_valence_band_eV": 0.08}, "ground_state": {"method": "r²SCAN+rVV10", "program": "dft", "energy_above_hull_meV_per_atom": 0, "magnetic_order": "none"}, "notes_on_the_results": {"notes": ["The conduction band comes within 0.02 eV of its bottom at Γ too.", "Two bands meet at the conduction bottom, to within 5 meV."], "on_the_method": {"known_error": "We have no test on bands as narrow as its electrons', whose masses depend strongly on the functional, and whose real carriers often hop as small polarons, while in our tests the holes' masses of nine semiconductors were 13% off HSE06's."}}, "run_times": {"this_property": ["r²SCAN+rVV10 single point with band energies, 5 runs (8 atoms, 45 k-points): from 4 s (bands at 78 k-points) to 10 s (bands at 320 k-points) on 16 vCPUs (AMD EPYC), summing to 36 s.", "BoltzTraP2, band interpolation and Boltzmann transport (8 atoms, 15 bands, 602 irreducible k-points): 10 s on 4 vCPUs (Intel Xeon).", "Together these used 10 vCPU-minutes."]}}